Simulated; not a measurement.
{"formula": "Li3FeF6", "space_group": "Pna2_1", "property": "refractive index and optical absorption", "method": {"name": "r²SCAN+U by independent particles, moved to HSE06's gap, without excitons, local fields, phonons or spin–orbit coupling", "program": "dft", "known_error": "We have no test on magnets, and in our tests on 54 other crystals with direct gaps over 1.2 eV, it missed the refractive index measured below the gap by 3% on average."}, "notes": ["In a magnet one shift for all transitions is crude, and those within an ion's own shell, which colour many such crystals, are missing.", "The onsets share the error of HSE06's gap. In our tests on 44 magnetic insulators of 3d metals, HSE06 missed the measured gap, mostly an edge of absorption, by 0.7 eV on average, and was usually too wide.", "The remaining notes are on the crystal's structure and ground state.", "In our tests on five chlorides and bromides, the gap in r²SCAN with a U was up to 1.5 eV too narrow. We have tested no fluoride, whose gap may be several eV too narrow.", "r²SCAN+U can choose the wrong magnetic order, or give one to a crystal that really has none."], "caution": "The crystal's structure or ground state is in some doubt; see the notes after the results.", "values": {"refractive_index_at_long_wavelengths": 1.47, "electronic_permittivity": 2.15, "refractive_index_at_589_nm": 1.48, "refractive_index_at_589_nm_by_polarisation": {"along a": 1.46, "along b": 1.48, "along c": 1.49}, "birefringence_at_long_wavelengths": 0.023, "birefringence_at_589_nm": 0.025, "abbe_number": 56, "onset_of_direct_absorption_at_1_per_μm_eV": 6.2, "onset_above_band_gap_eV": 0.91, "onset_of_direct_absorption_at_10_per_μm_eV": 6.29, "direct_absorption_at_589_nm_per_μm": 0, "efficiency_of_an_ideal_solar_cell_0.5_μm_thick_by_direct_absorption_percent": 0.0}, "structure": {"cell": {"a": 9.52, "b": 8.434, "c": 5.003}, "sites": [["Li", "4a", 0.1026, 0.0524, 0], ["Li", "4a", 0.1247, 0.6373, 0.4916], ["Li", "4a", 0.1489, 0.4481, 0.9979], ["Fe", "4a", 0.1287, 0.2587, 0.4985], ["F", "4a", 0.0095, 0.4187, 0.675], ["F", "4a", 0.0205, 0.0918, 0.656], ["F", "4a", 0.0228, 0.2556, 0.1679], ["F", "4a", 0.2305, 0.4409, 0.3512], ["F", "4a", 0.2412, 0.2659, 0.819], ["F", "4a", 0.2489, 0.6092, 0.8155]], "relaxed_in": "r²SCAN+U (U = 2.5 eV on Fe)", "starting_structure": "a calculated one from the Materials Cloud three-dimensional crystals database, as copied in the data set Massive Atomic Diversity"}, "ground_state": {"method": "r²SCAN+U", "program": "dft", "energy_above_hull_meV_per_atom": 0, "magnetic_order": "ferromagnetic", "kind_of_order_is_decided_in_this_method": false}, "notes_on_the_results": {"notes": ["Every transition is moved up by 1.46 eV, which makes the least direct gap 6.15 eV, as in HSE06. The band gap in HSE06 is 5.29 eV, and without a phonon or the flip of a spin nothing is absorbed between the two.", "The transition across r²SCAN+U's least direct gap, at Γ, is weak: its Kane energy 2|p|²/m is 0.08 eV, as a mean over polarisations (0.23 along a, 0.00 along b and 0.00 along c). That is summed over the 2 transitions within about 0.03 eV of the lowest. The first transition at that point whose mean Kane energy is 1 eV or more lies 2.57 eV higher.", "The polarisations' onsets lie close together: their spread, from where one reaches 1 per μm to where all do, is 0.06 eV.", "Up to 13 eV, the mean ε₂, smoothed, has peaks of 1.3 at 6.8 eV, 1.4 at 7.9 eV, 1.1 at 8.6 eV and 0.75 at 9.8 eV.", "The remaining notes are on the crystal's structure and ground state.", "The magnetic order is undecided, since the lowest states are too close to rank with confidence.", "The gap depends on the order: in r²SCAN+U and on the same k-points, another state, with opposed spins and no net moment, has a gap that is 0.05 eV wider."]}, "run_times": {"this_property": ["HSE06 single point with band energies (40 atoms, 16 k-points, bands at 6 k-points, spin-polarised): 2.9 min on 16 vCPUs (AMD EPYC).", "r²SCAN+U single point with independent-particle optics, 2 runs (40 atoms, 120 k-points, spin-polarised): 1.8 min (1 k-point for the optics, 86 empty bands) and 33 min (118 empty bands) on 16 vCPUs (AMD EPYC).", "Together these used 10 vCPU-hours."]}}